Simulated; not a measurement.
{"material": "amorphous SiO₂/largely crystalline HfO₂ with an oxide layer of 75% Nd and 25% Sm", "family": "dipole layers between amorphous silica and largely crystalline hafnia", "design": {"dopant": "Sm", "codopant": "Nd", "share": 75}, "added_cations_1e14_per_cm2": {"Nd": 5.44, "Sm": 1.81}, "method": "Learned potentials made this structure. NEP89 quenched the two films, and PET-MAD relaxed them, and then, with every mass set to 25 u, melted the middle of the stack at 5000 K, held it at 3200 K for 4.5 ps, cooled it to 1400 K in 9 ps and then to 100 K, and relaxed it. r²SCAN in our DFT code at 500 eV (PAW, Γ point, dipole correction) then relaxed it for up to 12 steps, towards 0.12 eV/Å. Atoms tagged 0 stayed where the potentials put them, and those tagged 2 moved as one body. The undoped stacks' and crystalline oxides' values were calculated beforehand in our DFT code, with the same PAW files. A threshold shift is the vacuum step of a blank, which is the same stack with a layer of HfO₂, less this stack's. The learned potential is poor for open 4f shells, so it melted La in place of Nd, and only the DFT relaxation tells the two apart. There Nd is trivalent, with its 4f electrons held in the core, so their levels are left out of the gap. The learned potential is poor for open 4f shells, so it melted Y in place of Sm, and only the DFT relaxation tells the two apart. There Sm is trivalent, with its 4f electrons held in the core, so their levels are left out of the gap.", "check_against_measurements": "This method missed its check: for six elements, differences between mean shifts were 0.32 V off, where 0.25 was allowed and predicting no change gives 0.44. That supports a large change's direction, and not its size. The other quantities are unchecked. No measured shift was compared for Nd. No measured shift was compared for Sm.", "limits": "There is no silicon channel, gate metal or fixed charge, and the layer was put at the interface by hand. The potentials have no explicit long-range electrostatics. PET-MAD's energies favour large dipoles more than r²SCAN's do, so it probably exaggerates differences between layers. The slab's free faces can set its gap. The melt's height is fixed by an assumed volume for each oxide, which the added thickness mostly repeats.", "note": "This is one small glass. Its step scatters from glass to glass by 0.6 to 1.2 V, depending on the layer, so only the mean of many is a prediction. A state's shares are as our DFT code divides it among the atoms, and another division would give other shares.", "caution": "Some of these results are doubtful; see the notes after them.", "zero_of_the_shifts": "The blank only adds HfO₂ to HfO₂, which should shift nothing, yet its vacuum step lies 0.26 ± 0.05 V from that of the stack with no layer, for an unknown cause. So the zero of these shifts is unsure by about that much, and those from the blank were mostly more negative than the measured ones.", "threshold_shift_of_all_cells_V": {"mean": -0.48, "standard_error": 0.07, "cells": 128, "mean_from_the_stack_with_no_layer": -0.215}, "r2SCAN": {"vacuum_step_hafnia_less_silica_eV": -0.622, "slab_gap_eV": 4.112, "highest_filled_state_shares": {"O": 0.96, "Si": 0.0, "Hf": 0.04, "Nd": 0.0, "Sm": 0.0}, "lowest_empty_state_shares": {"O": 0.42, "Si": 0.0, "Hf": 0.51, "Nd": 0.07, "Sm": 0.0}, "threshold_shift_V": -0.329, "largest_force_left_eV_per_angstrom": 0.154, "dopants": {"Nd": {"effective_coordination_number": 4.97, "oxygen_bond_angstrom": 2.371, "share_of_its_oxygens_on_Si": 0.69, "share_of_its_oxygens_on_Hf": 0.5}, "Sm": {"effective_coordination_number": 4.98, "oxygen_bond_angstrom": 2.297, "share_of_its_oxygens_on_Si": 0.7, "share_of_its_oxygens_on_Hf": 0.4}}, "Si_O_Si_bridges": 37, "oxygens_on_one_Si": 22, "O_O_bonds": 0}, "structure_from_the_learned_potentials": {"cell_angstrom": [10.5, 10.5, 29.0], "elements": "O O O O Si O O Si O O O Si O O Si O O Si O O O O O O O O O O Si O Si O Si O O Si O Si O O O O Si O Si O O Si O O Si Si Si O O Si O O O O O Si Si O Si Si O Si Si Si O O O O O O O O O O Hf Hf Hf Hf Hf O Hf O O Hf Hf O O O O O O O O Hf O O O Hf Hf O Hf O O Hf Hf O Hf O O Hf O O O O O O Hf O O Hf Hf Hf O O Hf Hf Hf O Hf O O O O O O O O O Nd Nd O Nd O Sm O O O Sm O O O O O O O Nd Nd Nd", "tags": "01000010101100001000110010110110011101110110101010101000111111100011011021212121222121112212122222112212122111122221211112211211211122221111122111111111111111111111", "positions_angstrom": [[1.927, 1.31, 7.503], [9.548, 9.622, 12.438], [3.949, 4.829, 5.731], [0.362, 1.265, 5.382], [1.901, 1.433, 5.87], [4.692, 8.739, 5.247], [2.604, 4.284, 13.471], [2.369, 4.428, 5.861], [4.66, 4.464, 18.447], [0.579, 6.617, 7.305], [2.958, 7.289, 13.097], [8.927, 3.84, 12.247], [9.398, 4.539, 7.082], [5.057, 4.369, 7.932], [8.849, 8.543, 5.927], [2.846, 0.21, 5.355], [8.114, 9.424, 9.984], [0.757, 1.27, 8.619], [10.086, 7.746, 5.206], [2.122, 8.178, 5.726], [10.37, 7.718, 14.14], [6.0, 5.064, 10.127], [7.41, 8.107, 5.294], [7.438, 3.297, 8.308], [5.234, 2.51, 9.687], [5.612, 6.641, 6.541], [4.951, 7.798, 9.271], [2.426, 8.71, 10.865], [5.364, 5.053, 6.501], [1.278, 3.064, 15.439], [6.957, 3.354, 14.55], [6.166, 9.104, 7.365], [8.04, 3.655, 6.83], [6.948, 1.723, 14.851], [0.167, 5.091, 9.431], [8.524, 8.125, 9.1], [9.86, 1.13, 7.814], [1.909, 10.23, 10.638], [2.997, 0.791, 9.923], [0.582, 2.372, 9.746], [2.357, 2.89, 5.308], [6.158, 7.184, 11.584], [5.998, 6.754, 10.011], [6.804, 4.389, 6.02], [0.295, 2.806, 16.779], [1.598, 4.3, 7.317], [1.372, 0.557, 11.908], [5.981, 8.136, 6.058], [6.588, 0.27, 12.425], [1.528, 5.65, 5.107], [4.57, 1.15, 10.266], [9.491, 1.085, 6.227], [6.034, 3.785, 9.074], [8.904, 10.156, 5.775], [3.611, 9.394, 7.553], [0.962, 7.053, 5.788], [10.358, 3.079, 12.418], [9.755, 7.466, 9.965], [7.375, 6.973, 9.185], [0.754, 10.316, 9.462], [5.641, 3.354, 13.55], [9.703, 9.176, 14.008], [2.536, 7.198, 11.52], [8.875, 8.168, 7.501], [4.966, 9.235, 8.444], [0.256, 5.11, 7.82], [1.053, 6.457, 11.554], [10.248, 6.102, 10.641], [3.306, 9.262, 5.954], [2.79, 3.422, 14.863], [5.304, 10.4, 9.532], [8.444, 2.309, 6.007], [2.673, 6.682, 23.831], [2.837, 5.405, 20.245], [2.669, 1.432, 23.834], [4.333, 1.394, 18.676], [6.171, 9.122, 23.89], [3.187, 8.183, 19.725], [4.418, 1.472, 21.88], [7.968, 10.389, 18.127], [9.672, 5.31, 22.36], [4.421, 2.725, 23.464], [0.922, 7.974, 23.462], [2.325, 8.03, 17.914], [7.92, 7.974, 23.462], [6.659, 4.179, 15.896], [0.909, 1.235, 19.581], [2.58, 0.185, 20.289], [7.92, 1.474, 21.879], [0.921, 2.724, 23.463], [1.066, 4.715, 19.46], [2.672, 9.122, 23.893], [9.339, 2.304, 16.372], [0.923, 4.196, 22.074], [0.917, 1.473, 21.878], [2.672, 3.873, 23.892], [9.67, 6.678, 23.832], [7.918, 6.724, 21.877], [3.565, 4.452, 15.815], [4.663, 8.528, 15.854], [6.169, 6.681, 23.832], [9.671, 3.87, 23.885], [0.93, 9.417, 18.496], [2.674, 0.06, 22.365], [4.486, 2.939, 19.722], [6.171, 1.432, 23.834], [6.171, 5.311, 22.361], [6.785, 6.363, 17.71], [0.999, 6.755, 18.752], [0.088, 8.314, 19.929], [4.51, 6.496, 19.674], [7.921, 9.447, 22.074], [6.171, 0.061, 22.364], [9.672, 9.118, 23.885], [6.172, 3.872, 23.889], [7.932, 1.14, 19.727], [4.419, 6.722, 21.875], [4.317, 1.48, 11.837], [4.038, 6.872, 17.571], [0.389, 4.195, 17.625], [8.906, 7.799, 19.203], [4.421, 4.195, 22.074], [4.421, 7.973, 23.462], [6.412, 9.004, 16.561], [4.479, 10.037, 14.575], [7.922, 2.725, 23.462], [7.208, 8.302, 18.271], [5.29, 1.174, 13.592], [4.421, 9.445, 22.075], [2.119, 2.927, 19.702], [5.221, 5.358, 16.671], [4.343, 10.003, 19.482], [9.673, 0.06, 22.362], [0.925, 9.447, 22.075], [2.672, 5.31, 22.362], [7.921, 4.197, 22.073], [6.104, 5.44, 20.32], [6.17, 0.124, 20.281], [9.608, 2.307, 19.471], [9.803, 10.347, 20.289], [9.816, 5.15, 20.255], [9.671, 1.428, 23.835], [0.92, 6.721, 21.877], [3.724, 9.614, 17.479], [2.099, 0.23, 15.724], [4.837, 5.586, 12.848], [1.09, 1.533, 17.511], [9.263, 0.982, 10.983], [9.192, 5.366, 11.638], [8.302, 0.383, 16.005], [10.374, 10.269, 15.035], [8.058, 2.887, 11.294], [8.122, 9.158, 14.438], [7.425, 8.907, 12.224], [2.365, 8.205, 15.835], [5.091, 6.712, 15.045], [5.66, 8.259, 19.438], [3.58, 6.123, 10.947], [8.206, 4.017, 13.726], [3.414, 1.954, 14.572], [6.626, 2.715, 19.558], [1.941, 2.815, 11.618], [7.896, 4.65, 19.11], [1.496, 6.391, 14.566]]}, "structure_after_r2SCAN": {"cell_angstrom": [10.5, 10.5, 29.0], "elements": "O O O O Si O O Si O O O Si O O Si O O Si O O O O O O O O O O Si O Si O Si O O Si O Si O O O O Si O Si O O Si O O Si Si Si O O Si O O O O O Si Si O Si Si O Si Si Si O O O O O O O O O O Hf Hf Hf Hf Hf O Hf O O Hf Hf O O O O O O O O Hf O O O Hf Hf O Hf O O Hf Hf O Hf O O Hf O O O O O O Hf O O Hf Hf Hf O O Hf Hf Hf O Hf O O O O O O O O O Nd Nd O Nd O Sm O O O Sm O O O O O O O Nd Nd Nd", "tags": "01000010101100001000110010110110011101110110101010101000111111100011011021212121222121112212122222112212122111122221211112211211211122221111122111111111111111111111", "positions_angstrom": [[1.927, 1.31, 7.503], [9.564, 10.175, 12.118], [3.949, 4.829, 5.731], [0.362, 1.265, 5.382], [1.901, 1.433, 5.87], [4.692, 8.739, 5.247], [2.683, 4.396, 13.051], [2.369, 4.428, 5.861], [4.766, 4.724, 18.104], [0.579, 6.617, 7.305], [3.186, 7.365, 12.812], [8.969, 3.858, 12.171], [9.398, 4.539, 7.082], [5.057, 4.369, 7.932], [8.849, 8.543, 5.927], [2.846, 0.21, 5.355], [8.056, 9.464, 9.849], [0.757, 1.27, 8.619], [10.086, 7.746, 5.206], [2.122, 8.178, 5.726], [10.691, 8.123, 13.434], [6.036, 5.035, 10.14], [7.41, 8.107, 5.294], [7.438, 3.297, 8.308], [5.294, 2.471, 9.574], [5.612, 6.641, 6.541], [4.941, 7.825, 9.227], [2.6, 8.698, 10.536], [5.364, 5.053, 6.501], [1.344, 3.682, 15.145], [7.046, 3.449, 14.449], [6.166, 9.104, 7.365], [8.04, 3.655, 6.83], [7.015, 1.822, 14.684], [0.129, 5.1, 9.41], [8.449, 8.097, 9.078], [9.86, 1.13, 7.814], [1.978, 10.189, 10.572], [2.963, 0.877, 9.866], [0.537, 2.379, 9.733], [2.357, 2.89, 5.308], [6.192, 7.191, 11.568], [5.871, 6.722, 10.025], [6.804, 4.389, 6.02], [0.434, 3.155, 16.45], [1.598, 4.3, 7.317], [1.702, 0.309, 12.012], [5.981, 8.136, 6.058], [6.616, 0.447, 12.188], [1.528, 5.65, 5.107], [4.539, 1.205, 10.199], [9.491, 1.085, 6.227], [6.052, 3.801, 9.078], [8.904, 10.156, 5.775], [3.611, 9.394, 7.553], [0.962, 7.053, 5.788], [10.204, 2.818, 12.319], [9.662, 7.475, 10.026], [7.285, 6.971, 9.177], [0.758, 10.339, 9.476], [5.727, 3.49, 13.455], [10.003, 9.565, 13.569], [2.776, 7.232, 11.233], [8.875, 8.168, 7.501], [4.966, 9.235, 8.444], [0.256, 5.11, 7.82], [1.29, 6.51, 11.3], [10.355, 6.151, 10.614], [3.306, 9.262, 5.954], [2.867, 3.714, 14.536], [5.252, 10.405, 9.536], [8.444, 2.309, 6.007], [2.857, 6.992, 23.477], [3.017, 5.704, 19.91], [2.853, 1.742, 23.48], [4.506, 1.663, 18.331], [6.355, 9.432, 23.536], [3.349, 8.449, 19.376], [4.602, 1.782, 21.526], [8.129, 10.583, 17.882], [9.856, 5.62, 22.005], [4.605, 3.035, 23.11], [1.106, 8.284, 23.107], [2.489, 8.228, 17.568], [8.104, 8.284, 23.107], [6.789, 4.258, 15.809], [1.107, 1.568, 19.212], [2.737, 0.459, 19.922], [8.104, 1.784, 21.525], [1.105, 3.034, 23.108], [1.214, 5.02, 19.18], [2.856, 9.432, 23.539], [9.492, 2.622, 16.04], [1.107, 4.506, 21.719], [1.101, 1.783, 21.524], [2.855, 4.183, 23.537], [9.854, 6.988, 23.478], [8.102, 7.034, 21.523], [3.788, 4.789, 15.303], [4.861, 8.692, 15.584], [6.353, 6.991, 23.477], [9.855, 4.18, 23.531], [1.124, 9.67, 18.06], [2.857, 0.37, 22.01], [4.697, 3.194, 19.386], [6.355, 1.742, 23.48], [6.355, 5.621, 22.006], [7.001, 6.567, 17.408], [1.171, 7.012, 18.438], [0.301, 8.651, 19.578], [4.695, 6.762, 19.346], [8.105, 9.757, 21.72], [6.355, 0.371, 22.01], [9.856, 9.428, 23.531], [6.356, 4.182, 23.534], [8.104, 1.412, 19.4], [4.603, 7.032, 21.52], [4.288, 1.654, 11.737], [4.274, 7.152, 17.225], [0.452, 4.474, 17.403], [9.137, 8.089, 18.858], [4.605, 4.505, 21.72], [4.605, 8.283, 23.107], [6.618, 9.198, 16.234], [4.552, 10.234, 14.356], [8.105, 3.035, 23.108], [7.407, 8.524, 17.966], [5.367, 1.34, 13.404], [4.605, 9.755, 21.721], [2.285, 3.223, 19.361], [5.417, 5.583, 16.376], [4.506, 10.268, 19.135], [9.857, 0.37, 22.008], [1.109, 9.757, 21.721], [2.855, 5.62, 22.007], [8.104, 4.507, 21.718], [6.283, 5.687, 19.963], [6.321, 0.43, 19.938], [9.774, 2.568, 19.126], [10.018, 10.626, 19.933], [9.948, 5.444, 19.924], [9.855, 1.738, 23.48], [1.104, 7.031, 21.523], [3.879, 9.84, 17.136], [2.318, 0.373, 15.499], [4.908, 5.626, 12.777], [1.291, 1.878, 17.105], [8.922, 1.201, 10.58], [9.5, 5.377, 11.754], [8.568, 0.57, 15.743], [10.69, 10.554, 14.68], [7.964, 3.168, 11.131], [8.489, 9.325, 14.19], [7.504, 8.984, 12.124], [2.508, 8.324, 15.501], [5.399, 6.924, 14.742], [5.844, 8.532, 19.105], [3.88, 6.194, 10.696], [8.275, 4.118, 13.636], [3.36, 2.175, 14.369], [6.819, 2.992, 19.17], [1.842, 2.566, 11.687], [8.087, 4.89, 18.766], [1.568, 6.657, 14.138]]}, "notes_on_the_results": {"known_limit": "Where our DFT code holds a lanthanide's 4f shell in the core, it uses pslibrary's PAW files with an added f projector. That projector was set by agreement with VASP, so a repeat in VASP isn't wholly independent. "}, "run_times": ["melt and quench of 2 cells with the learned potential PET-MAD, 64 runs (164 atoms): 2,916 to 4,838 s each on 4 vCPUs (AMD EPYC, Intel Xeon).", "r²SCAN relaxation in our DFT code, 128 runs (164 atoms): 154 to 1,115 s each on 16 vCPUs (AMD EPYC, Intel Xeon).", "HSE06 single point in our DFT code, 4 runs (164 atoms): 474 to 1,267 s each on 16 vCPUs (AMD EPYC, Intel Xeon)."]}